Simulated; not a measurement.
{"formula": "Sr2HgSbAs", "space_group": "Cmc2_1", "property": "effective masses", "method": {"name": "r²SCAN+rVV10 without spin–orbit coupling or phonons, as the bare bands' conductivity masses, averaged over each edge's carriers at 300 K", "program": "The DFT code and BoltzTraP2 26.3.1"}, "notes": ["A carrier's mass is the harmonic mean over directions.", "The distance to the next band is the least at one k-point, among the states within 0.1 eV of the edge.", "Spin–orbit coupling on its heavy atoms can change the masses markedly.", "The remaining notes are on the crystal's structure and ground state.", "The ground state's two gaps alone don't show whether spin–orbit coupling has inverted the bands."], "caution": "Some of these results are doubtful; see the notes after them.", "structure": {"cell": {"a": 4.603, "b": 16.869, "c": 7.909}, "sites": [["Sr", "4a", 0, 0.0328, 0], ["Sr", "4a", 0, 0.2173, 0.3761], ["Hg", "4a", 0, 0.4071, 0.1664], ["Sb", "4a", 0, 0.4248, 0.7898], ["As", "4a", 0, 0.1722, 0.7552]], "relaxed_in": "r²SCAN+rVV10", "starting_structure": "a calculated one from the Open Quantum Materials Database"}, "values": {"electron_mass_mₑ": 0.095, "electron_masses_by_direction_mₑ": {"along b": 0.057, "along c": 0.14, "along a": 0.14}, "electron_density_of_states_mass_mₑ": 0.089, "effective_density_of_conduction_states_at_300_K_per_cm3": 6.6e+17, "conduction_bottom_at": "Γ", "distance_to_the_next_conduction_band_eV": 0.54, "hole_mass_mₑ": 0.43, "hole_masses_by_direction_mₑ": {"along a": 0.25, "along b": 0.43, "along c": 1.4}, "hole_density_of_states_mass_mₑ": 0.74, "effective_density_of_valence_states_at_300_K_per_cm3": 1.6e+19, "valence_top_at": "Γ", "distance_to_the_next_valence_band_eV": 0.0}, "ground_state": {"method": "r²SCAN+rVV10", "program": "dft", "energy_above_hull_meV_per_atom": 3, "magnetic_order": "none"}, "notes_on_the_results": {"notes": ["Spin–orbit coupling may invert these bands, which would make these masses false.", "The gap of these bands, 0.20 eV, is well under HSE06's with spin–orbit coupling, 0.34, so a light band's mass is probably too light.", "The remaining notes are on the crystal's structure and ground state.", "In r²SCAN+rVV10, a gap as narrow as this crystal's is often half the real one, or less."], "on_the_method": {"known_error": "These bands' gap is far from HSE06's, which our tests don't cover, and a light band's mass can then be off by a factor of two or more."}}, "run_times": {"this_property": ["r²SCAN+rVV10 single point with band energies, 6 runs (10 atoms, 80 k-points): from 15 s to 36 s (both of those: bands at 320 k-points) on 16 vCPUs, summing to 2.6 min.", "BoltzTraP2, band interpolation and Boltzmann transport (10 atoms, 6 bands, 558 irreducible k-points): 14 s on 4 vCPUs (AMD EPYC).", "Together these used 42 vCPU-minutes."]}}